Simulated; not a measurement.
{"formula": "Y4NiMn3O12", "space_group": "P-1", "property": "electric field gradients and quadrupole couplings", "method": {"name": "r²SCAN+U (U = 2.4 eV on Ni and 1.7 eV on Mn)", "program": "our DFT code", "known_error": "In our tests on 74 crystals, none a known magnet or with a U, 83 quadrupole couplings lay typically 10% from the measured ones, but small ones can be far off, and in four salts with nearly degenerate d orbitals Fe's Mössbauer splittings were mostly 1.6 to 3 times too large."}, "notes": ["The gradients are for atoms at rest. Vzz is the tensor's principal value of largest size. A coupling is the size of eQVzz/h, for the isotope's tabulated quadrupole moment Q (Stone, IAEA, INDC(NDS)-0833, 2021). A site's number counts its element's sites in the structure's order.", "The gradient at Ni is less sure than the known error says. In our repeats of gradients over 0.3 × 10²¹ V/m² that passed our other checks, our DFT code's and VASP's sizes differed by over a quarter at 17 of 48 sites of Ni and 12 of 44 of Ir, against 4% of all others.", "The gradients are those of the magnetic state, whose order, uneven filling of the orbitals or slight distortion can give a site a gradient or an asymmetry that the structure's symmetry forbids. Where it makes a site's atoms differ, the largest is given. An NQR line leaves out the hyperfine field of that order, which would split it.", "The remaining notes are on the crystal's structure and ground state.", "In our tests on oxides, the gap in r²SCAN with a U missed measured ones by 0.5 eV on average, and was about as often too wide as too narrow.", "r²SCAN+U can choose the wrong magnetic order, or give one to a crystal that really has none."], "caution": "Some of these results are doubtful; see the notes after them.", "structure": {"cell": {"a": 5.24, "b": 5.618, "c": 7.535, "alpha": 89.95, "beta": 90.64, "gamma": 90.61}, "sites": [["Y", "2i", 0.0197, 0.4227, 0.2454], ["Y", "2i", 0.4815, 0.9285, 0.2486], ["Ni", "1a", 0, 0, 0], ["Mn", "1b", 0, 0, 0.5], ["Mn", "1e", 0.5, 0.5, 0], ["Mn", "1h", 0.5, 0.5, 0.5], ["O", "2i", 0.1069, 0.966, 0.7441], ["O", "2i", 0.2038, 0.6857, 0.0519], ["O", "2i", 0.2059, 0.6799, 0.4424], ["O", "2i", 0.3037, 0.1874, 0.4464], ["O", "2i", 0.3188, 0.2084, 0.0573], ["O", "2i", 0.3882, 0.4617, 0.7591]], "relaxed_in": "r²SCAN+U (U = 2.4 eV on Ni and 1.7 eV on Mn)", "starting_structure": "a calculated one from the Materials Project"}, "values": {"sites": {"Y1": {"Vzz_1e21_V_per_m2": -7.36, "asymmetry": 0.3}, "Y2": {"Vzz_1e21_V_per_m2": -6.64, "asymmetry": 0.41}, "Ni": {"Vzz_1e21_V_per_m2": -3.25, "asymmetry": 0.85, "isotope": "61Ni", "quadrupole_coupling_size_MHz": 12.7, "highest_NQR_line_MHz": 7.09}, "Mn1": {"Vzz_1e21_V_per_m2": -2.01, "asymmetry": 0.23, "Vzz_axis": "towards a neighbouring O", "isotope": "55Mn", "quadrupole_coupling_size_MHz": 16.0, "highest_NQR_line_MHz": 4.76}, "Mn2": {"Vzz_1e21_V_per_m2": 1.61, "asymmetry": 0.88, "Vzz_axis": "at 88° to its shortest bond (to O)", "isotope": "55Mn", "quadrupole_coupling_size_MHz": 12.8, "highest_NQR_line_MHz": 3.46}, "Mn3": {"Vzz_1e21_V_per_m2": 1.61, "asymmetry": 0.66, "Vzz_axis": "at 14° to its shortest bond (to O)", "isotope": "55Mn", "quadrupole_coupling_size_MHz": 12.9, "highest_NQR_line_MHz": 3.6}, "O1": {"Vzz_1e21_V_per_m2": 5.96, "asymmetry": 0.26, "isotope": "17O", "quadrupole_coupling_size_MHz": 3.69, "highest_NQR_line_MHz": 1.09}, "O2": {"Vzz_1e21_V_per_m2": 7.4, "asymmetry": 0.24, "isotope": "17O", "quadrupole_coupling_size_MHz": 4.58, "highest_NQR_line_MHz": 1.36}, "O3": {"Vzz_1e21_V_per_m2": 5.87, "asymmetry": 0.41, "isotope": "17O", "quadrupole_coupling_size_MHz": 3.63, "highest_NQR_line_MHz": 1.06}, "O4": {"Vzz_1e21_V_per_m2": 5.74, "asymmetry": 0.19, "isotope": "17O", "quadrupole_coupling_size_MHz": 3.55, "highest_NQR_line_MHz": 1.06}, "O5": {"Vzz_1e21_V_per_m2": 7.75, "asymmetry": 0.25, "isotope": "17O", "quadrupole_coupling_size_MHz": 4.8, "highest_NQR_line_MHz": 1.42}, "O6": {"Vzz_1e21_V_per_m2": 7.39, "asymmetry": 0.11, "isotope": "17O", "quadrupole_coupling_size_MHz": 4.57, "highest_NQR_line_MHz": 1.37}}}, "ground_state": {"method": "r²SCAN+U", "program": "our DFT code", "energy_above_hull_meV_per_atom": 8, "magnetic_order": "ferromagnetic"}, "notes_on_the_results": {"notes": ["By Löwdin's projections, Mn1's d orbitals hold 5.05 electrons, and dxy + dx²−y² − (dxz + dyz)/2 − dz² is −0.33, with z along the axis of Vzz; Mn2's d orbitals hold 4.99 electrons, and dxy + dx²−y² − (dxz + dyz)/2 − dz² is +0.03, with z along the axis of Vzz; Mn3's d orbitals hold 5.06 electrons, and dxy + dx²−y² − (dxz + dyz)/2 − dz² is +0.28, with z along the axis of Vzz. These counts move charge from anions to cations, so they compare only between sites with like neighbours, and to about 0.03 electron. A positive imbalance makes Vzz more positive, but uneven p orbitals, which aren't counted, often outweigh it.", "Where the asymmetry is near 1, Vzz's sign and axis say little.", "The remaining notes are on the crystal's structure and ground state.", "The electrons with a U may settle in several states, and this is the lowest that a search found in this cell."]}, "run_times": {"this_property": ["Our DFT code, r²SCAN+U single point with electric field gradients (20 atoms, 192 k-points, spin-polarised): 50 s on 16 vCPUs (AMD EPYC).", "Our DFT code, r²SCAN+U single point (20 atoms, 192 k-points, spin-polarised): 44 s on 16 vCPUs (AMD EPYC).", "Together these used 25 vCPU-minutes."]}}